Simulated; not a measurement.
{"formula": "KNpGeBr6", "space_group": "P-31c", "property": "relaxed structure and formation energy", "method": {"name": "r²SCAN+U (U = 1 eV on Np)", "program": "dft", "known_error": "On 18 oxides and halides of Np and Pu in our tests, each left out of the fit of its elements' energies, it missed measured formation enthalpies by 0.04 eV per atom on average, but, partly against estimated enthalpies, it put some halides 0.05 to 0.27 too low."}, "notes": ["A learned potential took the relaxation's first steps, and DFT finished it. No distortion of lower symmetry was looked for, except any that an order of spins or orbitals brings, so the crystal may be unstable against one.", "The values with spin–orbit coupling rest on a further run, with no atom moved and the spins started along c. All the others leave it out.", "The hull is built from a list of measured and predicted phases of these elements, in the same method. Most of those were relaxed by a learned potential and then loosely by DFT, which in a few left the potential's cell as it was.", "The energies of the metals with a U, and of O₂, F₂ and Cl₂, each have a shift that is fitted to measured formation enthalpies.", "In our tests on halides, partly against estimated enthalpies, the method favoured trivalent Np too much, by up to 0.25 eV per atom, which bears on the energy above the hull.", "Our list of phases has no other structure of this formula, so none was compared.", "The moments on neptunium are the spins alone, without the orbital moment, which opposes the spin and is usually as large or larger. The real moments on neptunium, and their order, may be quite different, or they may vanish.", "Neptunium has no stable isotope, so this crystal is radioactive.", "The formation energy isn't corrected for spin–orbit coupling.", "In our tests on NpO₂ and PuO₂, the gap in r²SCAN+U was 0.9 to 1.4 eV too narrow (against the measured gaps in McCleskey et al., J. Appl. Phys. 113, 013515, 2013).", "r²SCAN+U can choose the wrong magnetic order, or give one to a crystal that really has none."], "caution": "Some of these results are doubtful; see the notes after them.", "values": {"formation_energy_eV_per_atom": -1.5, "energy_above_hull_meV_per_atom": 36, "band_gap_eV": 2.84, "gap_is_direct": true, "least_direct_gap_eV": 2.84, "density_g_per_cm3": 4.11, "volume_Å3_per_atom": 37.14, "magnetic_order": "ferromagnetic", "kind_of_order_is_decided_in_this_method": false, "net_moment_μB_per_formula_unit": 4.0, "band_gap_with_spin_orbit_eV": 2.78, "dimensions_of_bonding": 3, "is_polar": false, "nearest_neighbours_Å": {"Ge–Br": 2.82, "Np–Br": 2.91, "K–Br": 3.31}, "neighbours": {"K": "6 Br at 3.31 Å [KBr₆ octahedron]", "Np": "6 Br at 2.91 Å [NpBr₆ octahedron, angles 82 to 96°]", "Ge": "6 Br at 2.82 Å [GeBr₆ octahedron, angles 86 to 96°]", "Br": "1 Ge at 2.82 Å, 1 Np at 2.91 Å and 1 K at 3.31 Å"}, "lowest_mixture_of_other_formulas": [{"formula": "K2NpBr5", "space_group": "Pnma", "share_of_atoms": 0.444, "formation_energy_eV_per_atom": -2.023, "structure_is_by_analogy": true}, {"formula": "GeBr3", "space_group": "C2/m", "share_of_atoms": 0.296, "formation_energy_eV_per_atom": -0.666, "structure_is_by_analogy": true}, {"formula": "NpBr3", "space_group": "P6_3/m", "share_of_atoms": 0.222, "formation_energy_eV_per_atom": -1.975, "structure_is_from": "the Materials Project"}, {"formula": "Ge", "share_of_atoms": 0.037}], "energy_above_that_mixture_meV_per_atom": 36}, "structure": {"cell": {"a": 7.373, "c": 14.2}, "sites": [["K", "2b", 0, 0, 0], ["Np", "2c", "1/3", "2/3", 0.25], ["Ge", "2d", "2/3", "1/3", 0.25], ["Br", "12i", 0.0094, 0.3719, 0.6338]], "relaxed_in": "r²SCAN+U (U = 1 eV on Np)", "before_relaxation": {"source": "a calculated one from the Alexandria database", "space_group": "P-31c", "cell": {"a": 7.459, "c": 14.386}, "sites": [["K", "2b", 0, 0, 0], ["Np", "2c", "1/3", "2/3", 0.25], ["Ge", "2d", "2/3", "1/3", 0.25], ["Br", "12i", 0.0063, 0.3708, 0.6377]]}}, "notes_on_the_results": {"notes": ["Through its 6 Br, Np shares edges with 3 Ge. Through its 6 Br, Ge shares edges with 3 Np. That count leaves out K.", "The formation energy is relative to bcc K, Np's fitted energy, diamond Ge and solid Br₂.", "The magnetic order is undecided, since the lowest states are too close to rank with confidence. The spins lie 7.4 Å or more apart and hardly couple, so they would be paramagnetic at all but the lowest temperatures.", "Occupations of the f shells' natural orbitals, out of 1 for each spin, with U = 1 eV on Np: Np, majority 1.00 × 4, 0.04 × 2, 0.01 and minority 0.03 × 3, 0.01 × 3, 0.00. These 5f orbitals are found without spin–orbit coupling, which would mix them, so the real states are combinations of them.", "The electrons with a U may settle in several states, and this is the lowest that a search found in this cell.", "The band gap is direct, at Γ. Both edges of the gap belong to the majority spin."]}, "run_times": {"relaxation_and_ground_state": ["The learned potential PET-OMat, first guess at the structure, which DFT may not use (18 atoms): 8 s on 4 vCPUs (Intel Xeon).", "r²SCAN+U single point, 7 runs (18 atoms, spin-polarised): from 43 s (12 k-points, light settings) to 96 s (18 k-points) on 4 vCPUs (Intel Xeon), summing to 7.2 min.", "r²SCAN+U single point, 4 runs (36 atoms, spin-polarised, light settings): from 23 s (9 k-points) to 53 s (16 k-points) on 16 vCPUs (Intel Xeon), summing to 3.0 min.", "r²SCAN+U search for the lowest filling of the orbitals, 2 runs (18 atoms, 4 k-points, spin-polarised, light settings): 24 to 29 s each on 4 vCPUs (Intel Xeon).", "r²SCAN+U relaxation, 3 runs (18 atoms, spin-polarised): from 56 s (75 k-points, 2 steps) to 3.8 min (18 k-points, 9 steps) on 16 vCPUs (Intel Xeon), summing to 6.4 min.", "r²SCAN+U single point with band energies, 3 runs (18 atoms, spin-polarised): from 24 s (12 k-points, bands at 14 k-points) to 63 s (75 k-points, bands at 30 k-points) on 16 vCPUs (Intel Xeon), summing to 2.1 min.", "r²SCAN+U+SOC single point with band energies (18 atoms, 12 k-points, bands at 14 k-points): 3.2 min on 16 vCPUs (Intel Xeon).", "Together these used 4.5 vCPU-hours."]}}